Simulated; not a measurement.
{"formula": "FeI2", "space_group": "P-3m1", "property": "relaxed structure and ground state", "method": {"name": "vdW-DF-cx", "program": "VASP 6.6.1", "in_general": "The crystal is relaxed with density functional theory in VASP, a plane-wave PAW code, using vdW-DF-cx, a nonlocal van der Waals functional, with spin. DFT starts from a learned potential's guess (PET-MAD or PET-OMat) where that lies near the starting structure, and from the starting structure too where the guess goes far. A few collinear magnetic orders are tried wherever a moment survives, and the relaxation keeps the starting symmetry unless such an order lowers it. All this is at 0 K, for perfectly ordered crystals, without zero-point energy, spin–orbit coupling or a Hubbard U. VASP gives the energies, forces and stresses, and our own optimiser moves the atoms and the cell, with the stress corrected for the finite cutoff.", "caveats": ["This functional's exchange is a GGA's, which makes a magnetic insulator's gap far too narrow, or closes it. In our test rev-vdW-DF2 gave NiCl₂ 1.0 eV, where HSE06 gave 4.2.", "The ground state's runs didn't search the filling of the open d or f shell, so a state of lower energy, perhaps with a gap, may have been missed."]}, "notes": ["This functional's exchange is a GGA's, which makes a magnetic insulator's gap far too narrow, or closes it. In our test rev-vdW-DF2 gave NiCl₂ 1.0 eV, where HSE06 gave 4.2."], "values": {"volume_Å3_per_atom": 29.36, "density_g_per_cm3": 5.84, "formation_energy_eV_per_atom": -0.067, "band_gap_eV": 0.0, "magnetic_order": "antiferromagnetic", "net_spin_moment_μB_per_formula_unit": 0.0, "largest_atomic_spin_moment_μB": 3.39}, "structure": {"cell": {"a": 3.925, "c": 6.602}, "sites": [["Fe", "1a", 0, 0, 0], ["I", "2d", "1/3", "2/3", 0.245]], "relaxed_in": "vdW-DF-cx", "starting_structure": "a calculated one from the Materials Project", "before_relaxation": {"space_group": "P-3m1", "cell": {"a": 4.038, "c": 7.041}, "sites": [["Fe", "1a", 0, 0, 0], ["I", "2d", "1/3", "2/3", 0.2272]]}}, "measured": ["Measured at an unlisted temperature: a = 4.040 Å and c = 6.750 Å (Wyckoff, Crystal Structures, volume 1, 1963; COD 9009103). The relaxed volume is 7.7% smaller. Only the cell is compared, since that entry's coordinates are uncertain."], "notes_on_the_results": {"notes": ["Relaxed FeI₂: space group P-3m1, 3 atoms in the primitive cell, 29.36 Å³ per atom, 5.84 g/cm³", "Neighbours: Fe has 6 I at 2.78 Å [FeI₆ octahedron]. I has 3 Fe at 2.78 Å. The shortest Fe–Fe distance is 3.93 Å.", "The strongest bonds, judged by their lengths, form layers, and the shortest contact between those is I–I at 4.06 Å.", "Formation energy: −0.067 eV per atom, from ferromagnetic bcc Fe (space group Im-3m) and solid I₂ (space group Cmce).", "Magnetism: antiferromagnetic, with no net moment. Spins are parallel out to 3.93 Å, and opposed in all of the Fe–Fe pairs at 6.60 Å and in none at 6.80 Å. The spins form alternating (001) layers, 6.6 Å apart. The moments within atomic spheres, whose radii are about 0.4 of each atom's shortest bond and so grow with it, are Fe ±3.39, I ±0.16 μB.", "This is the lowest state found from 11 collinear starts. On the structure relaxed from parallel spins, rougher runs with fewer k-points give the states these energies in meV per Fe, by the share of Fe–Fe pairs that are opposed: this order (none at 3.93 Å, all at 6.69 Å and none at 6.80 Å), −14.9; parallel, 0; 2/3 at 3.93 Å, none at 6.69 Å and 2/3 at 6.80 Å, +36; 2/3 at 3.93 Å, all at 6.69 Å and 2/3 at 6.80 Å, +39. With each relaxed and with the full k-points, this state lies 15.7 meV per Fe below parallel spins. The list leaves out further states, from +45 up.", "The Fe ions lie on a symmetry axis with their d level partly filled. Uniform strains that split it led to no clearly lower state, but no run started from a Jahn–Teller distortion that alternates from ion to ion. So vdW-DF-cx could have missed a gap that needs such a distortion, or an order of the orbitals or charges.", "Band gap (vdW-DF-cx): none, so it is a metal. The density of states at the Fermi level, averaged over about 0.1 eV, is 0.81 per eV per atom."]}, "run_times": {"this_calculation": ["VASP, vdW-DF-cx single point, 17 runs (light settings): from 15 s (3 atoms, 196 k-points) to 4.2 min (12 atoms, 48 k-points, spin-polarised) on 16 vCPUs, summing to 26 min.", "The learned potential PET-OMat, finite-difference Hessian to precondition DFT's relaxation, 7 runs: from 6 s to 11 s (both of those: 3 atoms) on 4 vCPUs (AMD EPYC), summing to 66 s.", "VASP, vdW-DF-cx relaxation, 7 runs: from 47 s (3 atoms, 144 k-points, 3 steps) to 11 min (3 atoms, 1,536 k-points, spin-polarised, 3 steps) on 16 vCPUs, summing to 35 min.", "VASP, vdW-DF-cx single point with band energies (6 atoms, 768 k-points, bands at 95 k-points, spin-polarised): 4.4 min on 16 vCPUs (AMD EPYC).", "Together these used 17 vCPU-hours."]}}